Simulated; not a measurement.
{"formula": "Ca2MgIn2", "space_group": "C2/m", "property": "plasma frequency and Fermi velocity", "method": {"name": "r²SCAN", "program": "The DFT code and BoltzTraP2 26.3.1", "known_error": "In our tests on 28 metals, its plasma frequencies missed the measured ones by 13% in the median and were mostly too high, most of all in the magnets Fe and FeSn, at 1.7 and 2.6 times the measured."}, "notes": ["BoltzTraP2 interpolated the bands from 1543 irreducible k-points. The sums over the Fermi surface are at 300 K, without spin–orbit coupling. The plasma frequency is Drude's, unscreened. All electrons are taken to have one mean free path λ, which isn't calculated. Correlations that make electrons heavier are left out."], "values": {"plasma_frequency_eV": 3.41, "rms_fermi_velocity_1e5_m_per_s": 4.94, "resistivity_times_mean_free_path_1e-16_ohm_m2": 22.4, "lowest_plasma_frequency_eV": 2.79, "highest_plasma_frequency_eV": 3.74, "resistivity_times_mean_free_path_along_best_axis_1e-16_ohm_m2": 17.6, "resistivity_times_mean_free_path_along_worst_axis_1e-16_ohm_m2": 35.1}, "structure": {"cell": {"a": 11.908, "b": 4.854, "c": 11.259, "beta": 116.48}, "sites": [["Ca", "4i", 0.0056, 0, 0.3301], ["Ca", "4i", 0.1785, 0, 0.0975], ["Mg", "4i", 0.2789, 0, 0.6358], ["In", "4i", 0.3652, 0, 0.4184], ["In", "4i", 0.4785, 0, 0.1197]], "relaxed_in": "r²SCAN", "starting_structure": "a calculated one from the Alexandria database"}, "ground_state": {"method": "r²SCAN", "program": "dft", "energy_above_hull_meV_per_atom": 39, "magnetic_order": "none"}, "notes_on_the_results": {"notes": ["The plasma frequency is 3.74 eV along b, 3.62 along [10−1] and 2.79 at 3° from [101], with a root mean square of 3.41. On their own k-mesh, these sums have 0.53 states per eV and atom at the Fermi level.", "The resistivity times λ is 17.6 × 10⁻¹⁶ Ω m² along b, 20.7 at 3° from [10−1] and 35.1 at 7° from [101], with a harmonic mean of 22.4."]}, "run_times": {"this_property": ["r²SCAN single point with band energies, 7 runs (10 atoms, 192 k-points): from 13 s (bands at 82 k-points) to 38 s (bands at 1,543 k-points) on 16 vCPUs (AMD EPYC), summing to 2.5 min.", "BoltzTraP2, band interpolation and Boltzmann transport, 4 runs (10 atoms): from 3 s (7 bands, 82 irreducible k-points) to 14 s (7 bands, 1,543 irreducible k-points) on 4 vCPUs (AMD EPYC), summing to 24 s.", "Together these used 41 vCPU-minutes."]}}